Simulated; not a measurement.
{"formula": "Bi3GaSe6", "space_group": "Cmc2_1", "property": "relaxed structure and formation energy", "method": {"name": "r²SCAN+rVV10", "program": "dft"}, "notes": ["A learned potential took the relaxation's first steps, and DFT finished it. No distortion of lower symmetry was looked for, except any that an order of spins or orbitals brings, so the crystal may be unstable against one.", "The values with spin–orbit coupling rest on a further run, with no atom moved. All the others leave it out. In our tests on four compounds of Pb, formation energies lay 0.12 eV per atom below measured enthalpies on average without the coupling, and 0.03 below with it.", "The hull is built from a list of measured and predicted phases of these elements, in the same method. Most of those were relaxed by a learned potential and then loosely by DFT, which in a few left the potential's cell as it was.", "Without spin–orbit coupling, which lowers free atoms of Tl, Pb, Bi and Po, the cohesive energy is too high.", "A label such as Bi1 counts that element's sites, in the structure's order.", "The formation energy is relative to rhombohedral Bi, α-Ga and trigonal Se.", "Our list of phases has no other structure of this formula, so none was compared.", "Without spin–orbit coupling, the gap in r²SCAN+rVV10 of a compound of Pb, Bi or Po can be far wider than the real one, as it is in PbTe and Bi₂Te₃.", "With spin–orbit coupling a gap in r²SCAN+rVV10 is usually too narrow, so it needn't be nearer the real one than the gap without."], "caution": "Some of these results are doubtful; see the notes after them.", "structure": {"cell": {"a": 11.461, "b": 14.16, "c": 6.835}, "sites": [["Bi", "4a", 0, 0.0991, 0], ["Bi", "8b", 0.1847, 0.3983, 0.0985], ["Ga", "4a", 0, 0.3018, 0.6355], ["Se", "4a", 0, 0.279, 0.2915], ["Se", "4a", 0, 0.457, 0.7812], ["Se", "8b", 0.1624, 0.0324, 0.3011], ["Se", "8b", 0.1654, 0.2338, 0.8074]], "relaxed_in": "r²SCAN+rVV10", "before_relaxation": {"source": "a calculated one from the Alexandria database", "space_group": "Cmc2_1", "cell": {"a": 11.616, "b": 14.464, "c": 6.898}, "sites": [["Bi", "4a", 0, 0.0999, 0], ["Bi", "8b", 0.1843, 0.3952, 0.0797], ["Ga", "4a", 0, 0.3028, 0.6288], ["Se", "4a", 0, 0.2814, 0.2815], ["Se", "4a", 0, 0.4566, 0.778], ["Se", "8b", 0.1622, 0.0271, 0.2928], ["Se", "8b", 0.1645, 0.2334, 0.7998]]}}, "values": {"formation_energy_eV_per_atom": -0.441, "energy_above_hull_meV_per_atom": 62, "cohesive_energy_eV_per_atom": 3.13, "band_gap_eV": 1.12, "gap_is_direct": false, "least_direct_gap_eV": 1.37, "density_g_per_cm3": 7.01, "volume_Å3_per_atom": 27.73, "magnetic_order": "none", "formation_energy_with_spin_orbit_eV_per_atom": -0.355, "band_gap_with_spin_orbit_eV": 0.86, "least_direct_gap_with_spin_orbit_eV": 0.95, "dimensions_of_bonding": 3, "is_polar": true, "nearest_neighbours_Å": {"Ga–Se": 2.37, "Bi–Se": 2.86}, "neighbours": {"Bi1 and Bi2": "7 Se at 2.86 to 3.23 Å", "Ga": "4 Se (1 at 2.37, 1 at 2.41 and 2 at 2.43 Å) [GaSe₄ tetrahedron, angles 99 to 122°]", "Se1 and Se4": "1 Ga at 2.37 to 2.43 Å and 3 Bi at 2.91 to 3.23 Å", "Se2": "1 Ga at 2.41 Å and 4 Bi (2 at 3.14 and 2 at 3.20 Å)", "Se3": "4 Bi (1 at 2.86, 2 at 2.93 and 1 at 2.96 Å)"}, "shortest_distances_of_other_pairs_Å": {"Bi–Ga": 3.8}, "lowest_mixture_of_other_formulas": [{"formula": "Bi2Se3", "space_group": "R-3m", "share_of_atoms": 0.75, "formation_energy_eV_per_atom": -0.439, "structure_is_from": "the Materials Project"}, {"formula": "Ga2Se3", "space_group": "Cc", "share_of_atoms": 0.25, "formation_energy_eV_per_atom": -0.694, "structure_is_from": "the Materials Project"}], "energy_above_that_mixture_meV_per_atom": 62}, "notes_on_the_results": {"notes": ["Through its 7 Se, Bi1 shares edges with 8 Bi and 1 Ga, and corners with 2 Bi and 1 Ga. Through its 7 Se, Bi2 shares a face with 1 Bi, edges with 5 Bi and 1 Ga, and corners with 5 Bi and 3 Ga. Through its 4 Se, Ga shares edges with 3 Bi, and corners with 7 Bi.", "No moments survive from a start with parallel spins.", "The band gap is indirect, from the zone-boundary point k = (0, 1, 0) to the zone-boundary point k = (0, 0, 0.5). The least direct gap lies at the zone-boundary point k = (0, 1, 0). Here k is in the reciprocal axes of the conventional cell.", "Its band edges weren't searched for again with spin–orbit coupling, so its gap with that may be too wide."], "on_the_method": {"known_error": "On compounds with a large volume per atom in our tests, it missed measured formation enthalpies by 0.06 eV per atom and volumes by 1.7% on average. Its competing phases and elements may have used any of our builds. Put on one zero, their energies agreed within 0.13 meV per atom in nine of ten, but about one magnetic run in fifty ended in another state."}}, "run_times": {"relaxation_and_ground_state": ["The learned potential PET-MAD, first guess at the structure, which DFT may not use (20 atoms): 11 s on 4 vCPUs (AMD EPYC).", "r²SCAN+rVV10 single point, 2 runs (20 atoms, 16 k-points): 18 s and 33 s (spin-polarised) on 4 vCPUs (AMD EPYC).", "r²SCAN+rVV10 single point (20 atoms, 80 k-points): 20 s on 16 vCPUs (AMD EPYC).", "r²SCAN+rVV10 relaxation (20 atoms, 16 k-points, 8 steps): 21 s on 16 vCPUs (AMD EPYC).", "r²SCAN+rVV10 single point with band energies, 3 runs (20 atoms, 16 k-points): from 20 s (bands at 35 k-points) to 30 s (bands at 42 k-points) on 16 vCPUs (AMD EPYC), summing to 75 s.", "r²SCAN+rVV10+SOC single point with band energies (20 atoms, 16 k-points, bands at 9 k-points): 36 s on 16 vCPUs (AMD EPYC).", "Together these used 45 vCPU-minutes."]}}